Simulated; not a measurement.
{"formula": "Ba2PdSi3", "space_group": "Fmmm", "property": "optical response and colour of a metal", "method": {"name": "r²SCAN", "program": "dft", "known_error": "In our tests on 21 metals, its reflectance near 633 nm missed the measured one by 4 percentage points in the median, but by 19 to 28 in copper, TiN and AuAl₂, and in an earlier test by 38 in VN."}, "notes": ["The spectrum is that of independent particles, without local fields or spin–orbit coupling. The free electrons' damping isn't calculated, but taken as 0.1 eV. The transitions between bands are smeared by 0.1 eV, and their lifetimes, which would smooth peaks and dips, are left out.", "A reflectance is a flat surface's at normal incidence, and the colour is that of its mirror reflection in daylight. They and ε are means over polarisations. The film is free-standing and has that mean ε, and the sunlight is AM1.5G. The sphere is far smaller than the wavelength, and a value for a range is a mean over photon energy. The dip is the lowest clear local minimum from 390 to 750 nm, and its place is only rough.", "The lowest plasmon is taken as the first energy at which ε₁ rises through zero with an ε₂ under 2, or under 5 if that zero is sharp. The strongest peak of energy loss can lie far higher. Over 8 eV ε₁ often grazes zero, so the plasmon can be many eV wide, and another zero could have counted. Its energy hasn't been tested against measurement."], "structure": {"cell": {"a": 8.462, "b": 9.975, "c": 14.617}, "sites": [["Ba", "8f", 0.25, 0.25, 0.25], ["Ba", "8h", 0, 0.2465, 0], ["Pd", "8i", 0, 0, 0.1669], ["Si", "8i", 0, 0, 0.3352], ["Si", "16n", 0.2466, 0, 0.4176]], "relaxed_in": "r²SCAN", "starting_structure": "a calculated one from the Open Quantum Materials Database"}, "values": {"unscreened_plasma_energy_of_free_electrons_eV": 2.68, "least_unscreened_plasma_energy_over_polarisations_eV": 1.45, "polarisation_of_plasmon_and_onset": "along a", "lowest_plasmon_eV": 11.5, "interband_onset_eV": null, "reflectance_percent": {"450 nm": 37, "550 nm": 30, "633 nm": 34, "650 nm": 35}, "permittivity_at_633_nm": {"ε1": 2.2, "ε2": 6.6}, "dip_in_reflectance": {"wavelength_nm": 520, "reflectance_percent": 29}, "interband_ε2": {"0.5 eV": 36, "0.75 eV": 28, "1 eV": 21, "1.25 eV": 16, "1.5 eV": 11, "2 eV": 6.4, "3 eV": 13, "5 eV": 6.2}, "colour_CIELAB": {"L*": 62, "a*": 8, "b*": -8, "C*": 11}, "sunlight_absorbed_by_an_opaque_piece_percent": 57, "daylight_through_a_10_nm_film_percent": 54, "width_of_hyperbolic_range_eV": 0.0, "absorption_of_a_small_sphere_in_water_um2_per_um3": {"400 to 700 nm": 15, "700 to 1350 nm": 8.8}, "mean_interband_ε2_from_800_to_2500_nm": 22}, "ground_state": {"method": "r²SCAN", "program": "dft", "energy_above_hull_meV_per_atom": 0, "magnetic_order": "none"}, "notes_on_the_results": {"notes": ["The free electrons' plasma energy is 2.68 eV (3.2 along a, 1.5 along b and 3.0 along c). The plasmon is given for light polarised along a, where the crystal conducts best. That polarisation's ε₁ first rises through zero at 2.08 eV, but with an ε₂ of 7.6 that is too damped to count as a plasmon. The lowest zero that is sharp, or has little loss, is the plasmon at 11.50 eV.", "Up to 8 eV, the mean ε₂ of the transitions between bands has a local peak of 13 at 3.0 eV. For light polarised along a, the ε₂ of the transitions between bands is already over 1 at 0.3 eV, the lowest energy that is looked at, so no onset is given. A clear window, in which it stays under 1 just above the plasmon, is looked for only where the plasmon lies under 5 eV.", "At 633 nm, by axis, ε is −1.3 + 8.4i along a, 6.8 + 3.8i along b and 1.1 + 7.7i along c. Depending on the polarisation, it reflects 43% along a, 24% along b and 35% along c, a contrast of 19 points.", "Between 0.5 and 5 eV, a small sphere of it in water absorbs with its most prominent peak at 1.92 eV, where its cross-section for each volume is 17 μm² per μm³ and ε is −1.8 + 8.8i for the polarisation that absorbs most. By 5 eV that cross-section has risen further, to 66. The sphere's plasmon needs ε₁ near −3.5 and a small ε₂.", "From 3.42 eV to 5.90 eV, ε₁ is negative for one polarisation and positive for another, and that is the widest of several such stretches. But to count as hyperbolic it has to be larger in size than ε₂ in both, and no such range is 0.05 eV wide. Within that stretch it comes nearest at 4.64 eV, where ε is −2.1 + 6.5i along a, 3.6 + 7.0i along b and −1.9 + 6.0i along c."]}, "run_times": {"this_property": ["r²SCAN single point with independent-particle optics (12 atoms, 180 k-points, 115 empty bands): 40 min on 4 vCPUs (AMD EPYC)."]}}